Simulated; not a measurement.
{"formula": "Ag(PF6)2", "space_group": "P-1", "property": "refractive index and optical absorption", "method": {"name": "r²SCAN+rVV10 by independent particles, moved to HSE06's gap, without excitons, local fields, phonons or spin–orbit coupling", "program": "dft", "known_error": "We have no test on magnets, and in our tests on 54 other crystals with direct gaps over 1.2 eV, it missed the refractive index measured below the gap by 3% on average."}, "notes": ["The onsets share the error of HSE06's gap. We have no test on such magnets, and in our tests on 44 magnetic insulators of 3d metals HSE06 missed the measured gap by 0.7 eV on average.", "Coordinates of k are in the reciprocal axes of the conventional cell.", "The remaining notes are on the crystal's structure and ground state.", "Without a U, the gap in r²SCAN+rVV10 of a compound with moments on an open d shell can be several times too narrow.", "r²SCAN+rVV10 can choose the wrong magnetic order, or give one to a crystal that really has none."], "caution": "Some of these results are doubtful; see the notes after them.", "values": {"refractive_index_at_long_wavelengths": 1.51, "electronic_permittivity": 2.28, "refractive_index_at_589_nm": 1.54, "refractive_index_at_589_nm_by_polarisation": {"at 44° from c": 1.43, "at 23° from b": 1.59, "at 46° from c": 1.6}, "birefringence_at_long_wavelengths": 0.136, "birefringence_at_589_nm": 0.175, "abbe_number": 18, "onset_of_direct_absorption_at_1_per_μm_eV": 3.03, "onset_above_band_gap_eV": 0.11, "onset_of_direct_absorption_at_10_per_μm_eV": 3.68, "direct_absorption_at_589_nm_per_μm": 0, "efficiency_of_an_ideal_solar_cell_0.5_μm_thick_by_direct_absorption_percent": 1.9}, "structure": {"cell": {"a": 4.921, "b": 4.998, "c": 8.105, "alpha": 75.05, "beta": 88.1, "gamma": 67.13}, "sites": [["Ag", "1a", 0, 0, 0], ["P", "2i", 0.2488, 0.5224, 0.735], ["F", "2i", 0.0923, 0.285, 0.2617], ["F", "2i", 0.1933, 0.3042, 0.6453], ["F", "2i", 0.2272, 0.2902, 0.9327], ["F", "2i", 0.2858, 0.7424, 0.5701], ["F", "2i", 0.314, 0.7239, 0.8593], ["F", "2i", 0.4019, 0.6772, 0.2344]], "relaxed_in": "r²SCAN+rVV10", "starting_structure": "a guess, made by putting other elements into another crystal's structure, and relaxing or resizing it with learned potentials"}, "ground_state": {"method": "r²SCAN+rVV10", "program": "dft", "energy_above_hull_meV_per_atom": 18, "magnetic_order": "ferromagnetic", "kind_of_order_is_decided_in_this_method": false}, "notes_on_the_results": {"notes": ["Every transition is moved up by 1.81 eV, which makes the least direct gap 3.00 eV, as in HSE06. The band gap in HSE06 is 2.92 eV, and without phonons nothing is absorbed between the two.", "The transition across r²SCAN+rVV10's least direct gap, at a point near k = (0.57, 0.36, 0.11), is forbidden or nearly so: its Kane energy 2|p|²/m is under 0.01 eV. No transition at that point up to 3.0 eV higher has a mean Kane energy of 1 eV.", "Some polarisation reaches 1 per μm at 3.00 eV, but from 3.19 to 3.54 eV none does, and only at 3.73 eV do they all. The first polarisation lies at 42° from c and the last at 44° from c, 80° apart. In between, the strongest absorption falls back to 0.00 per μm, at 3.40 eV.", "Up to 10 eV, the mean ε₂, smoothed by 0.1 eV, has peaks of 1.4 at 3.8 eV, 1.9 at 5.1 eV, 0.38 at 6.4 eV and 0.16 at 9.0 eV.", "Sunlight (AM1.5G) offers 2.3 mA/cm² above the band gap of 2.92 eV, of which a film 500 nm thick on a mirror, with no reflection at its front, absorbs 0.8 by direct transitions. With only the radiative loss of a perfect absorber with that gap, a film's efficiency would be 1.9%. That is as uncertain as the absorption near the edge.", "The shift exceeds the gap that it corrects, so the strength of the absorption near the edge is uncertain. Where that absorption is strong, the index is uncertain too, even at long wavelengths. In a magnet one shift for all transitions is crude, and those within an ion's own shell, which colour many such crystals, are missing. Local fields would lower the index and the absorption most for light polarised perpendicular to its layers. In our tests on four layered semiconductors, that index less the one within the layers was 0.2 to 0.6 too high, so a large birefringence may be half the real one, and a small one many times too small or of the wrong sign.", "A weaker band lies below the main absorption, and the onset at 1 per μm may be either's.", "The remaining notes are on the crystal's structure and ground state.", "The magnetic order is undecided, since the lowest states are too close to rank with confidence."]}, "run_times": {"this_property": ["HSE06 single point with band energies (15 atoms, 60 k-points, bands at 7 k-points, spin-polarised): 47 s on 16 vCPUs (AMD EPYC).", "r²SCAN+rVV10 single point with independent-particle optics (15 atoms, 224 k-points, 98 bands, k·p interpolation between the k-points, spin-polarised): 50 s on 16 vCPUs (AMD EPYC).", "r²SCAN+rVV10 single point with independent-particle optics (15 atoms, 224 k-points, 1 k-point for the optics, 20 empty bands, spin-polarised): 60 s on 16 vCPUs (AMD EPYC).", "Together these used 42 vCPU-minutes."]}}